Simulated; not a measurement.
{"conductor": "TaN (WC type)", "boundary": "(40-41) twin boundary", "disorientation_deg": 25, "series": ["The resistance of grain boundaries in TaN (WC type): twins by 180° on planes through [1-210]", "The resistance of grain boundaries in TaN (WC type): twins by 180° about the boundary's normal", "The resistance of the (40-41) twin boundary in WC type conductors"], "method": "Landauer transmission at zero bias between two semi-infinite perfect crystals, from plane-wave PAW DFT in our DFT code, in r²SCAN, PBEsol and LAK (the meta-GGA of Lebeda, Aschebrock and Kümmel), all on one structure. The junction's potential comes from a slab of 218 atoms, with about 25 Å or more of each crystal, k-points that span 57 Å or more, Fermi–Dirac occupations at 300 K and no search for lower electronic states. Each crystal's potential comes from a bulk run of its own. The plane waves fade out smoothly around 510 eV in r²SCAN, 480 eV in PBEsol and 570 eV in LAK. The conductance per area, G, is averaged over the electrons' energies at 300 K, with the atoms at rest, and is summed over 1,164 inequivalent k-points in r²SCAN, which the program refined. With G₁ and G₂ the perfect crystals' ballistic conductances, the specific resistance is 1/G − (1/G₁ + 1/G₂)/2, a formula that takes the arriving electrons' directions to be randomised. 1 fΩ m² is 10⁻¹⁵ Ω m². In r²SCAN, PBEsol and LAK we left out the program's second self-consistent run, at 300 K and on refined k-points.", "structure_found_by": "The clean boundary is flat, ordered and at 0 K. 7,185 trials on interatomic potentials, ranked by the learned potential PET-MAD, proposed its forms, at the crystal's own composition. r²SCAN relaxed the best in a periodic bicrystal, whose boundaries are about 12 Å apart, and this is the lowest that ended soundly, or the simplest that ties with it. It was then set between two perfect crystals at r²SCAN's lattice, which were held at the offset of that bicrystal's grains, and r²SCAN relaxed the 19 Å between them again, in a slab with about 7 Å or more of each.", "tests": "On 15 ordered grain boundaries in 11 conductors, 25 Å of each crystal in the slab changed the resistance by at most 0.5%. Relaxing a region about 10 Å thicker around each of those boundaries changed its resistance by at most 2%. As a second code, SIESTA with TBtrans repeated 200 of our smaller ordered boundaries in PBEsol, on the same structures and by the same formula. Of those, 95 had a guest, and 183 were drawn at random. It gave no result on 2 more. Our DFT code's whole resistance differed from SIESTA's by a median 1.3%, and by at most 20%.", "lab_check": "We found no usable measurement of the resistance of a boundary or fault in such a compound. On elemental metals' clean boundaries this method missed its lab check, as in earlier studies, since real polycrystals resisted up to several times as much.", "doubts": ["Some of these results are doubtful; see the notes after them."], "results": {"r²SCAN": {"specific_resistance_fOhm_m2": 67.1, "conductance_per_fOhm_m2": 0.0104, "perfect_crystal's_ballistic_conductance_per_fOhm_m2": 0.0345, "percent_of_channels_reflected": 69.8, "program's_estimate_of_the_k_sum's_error_in_the_conductance_percent": 0.9}, "PBEsol": {"specific_resistance_fOhm_m2": 65.1, "conductance_per_fOhm_m2": 0.01144, "perfect_crystal's_ballistic_conductance_per_fOhm_m2": 0.0449, "percent_of_channels_reflected": 74.5, "program's_estimate_of_the_k_sum's_error_in_the_conductance_percent": 1.0}, "LAK": {"specific_resistance_fOhm_m2": 97.8, "conductance_per_fOhm_m2": 0.007523, "perfect_crystal's_ballistic_conductance_per_fOhm_m2": 0.0285, "percent_of_channels_reflected": 73.6, "program's_estimate_of_the_k_sum's_error_in_the_conductance_percent": 0.9}, "PBEsol+SOC": {"no_result": "It ran out of memory."}}, "range_across_methods_as_percent_of_their_mean": 42.6, "resistivity_that_one_such_boundary_across_a_line_every_10_nm_would_add_uOhm_cm": {"r²SCAN": 671, "PBEsol": 651, "LAK": 978}, "copper_calculated_likewise": {"boundary": "Σ5 (210)[001] symmetric tilt boundary", "specific_resistance_fOhm_m2": {"r²SCAN": 0.142, "PBEsol": 0.14, "LAK": 0.146}, "this_boundary's_over_that": {"r²SCAN": 470, "PBEsol": 460, "LAK": 670}}, "the_boundary": {"about": "In r²SCAN, for the clean boundary in the periodic bicrystal. A bond joins unlike atoms within 2.78 Å. An atom is disturbed if its neighbours lie, as a root mean square, over a tenth of the shortest bond from their places in either grain.", "lattice_constants_A": [2.937, 2.937, 2.885], "energy_J_m2": 2.756, "excess_volume_A3_per_A2": 0.56, "repeat's_area_A2": 34.7, "the_boundary's_plane_is": "no mirror or glide plane", "disturbed_atoms_per_nm2": 46.1, "net_bonds_missing_per_nm2": 14.4, "shortest_distances_A": {"bicrystal": {"N–N": 2.54, "N–Ta": 2.09, "Ta–Ta": 2.75}, "bulk": {"N–N": 2.88, "N–Ta": 2.23, "Ta–Ta": 2.88}}}, "its_electrons": {"method": "r²SCAN", "percent_reflected_at_0.15_eV_below_the_Fermi_level_at_it_and_0.15_eV_above": [78, 70, 65], "least_and_most_Bader_charge_e": {"between_the_crystals": {"Ta": [1.26, 2.08], "N": [-1.7, -1.64]}, "in_the_lower_crystal": {"Ta": 1.66, "N": -1.66}}}, "structure": {"repeat_in_the_plane_A": [[2.9365, 0.0, 0.0], [-1.4683, 11.8159, 0.0]], "lower_crystal": {"fills_the_heights_below_A": 3.016, "vectors_A": [[-2.9365, 0.0, 0.0], [-1.4683, -11.8159, 0.0], [0.0, -2.8171, 0.6209]], "atoms_A": [["Ta", 0.734, 7.439, 6.379], ["N", 0.734, 6.395, 8.345]]}, "atoms_between_A": [["Ta", -0.734, 9.707, 3.267], ["N", 0.734, 5.297, 3.385], ["Ta", -0.734, 6.888, 3.896], ["N", 0.734, 2.49, 4.008], ["Ta", 2.202, 4.077, 4.53], ["N", -0.734, 11.491, 4.61], ["Ta", 2.202, 1.267, 5.142], ["N", -0.734, 8.655, 5.228], ["Ta", 0.734, 10.252, 5.727], ["N", 2.202, 5.839, 5.88], ["Ta", 0.734, 7.43, 6.382], ["N", 2.202, 3.046, 6.516], ["Ta", 0.734, 4.628, 7.041], ["N", 2.202, 0.241, 7.081], ["N", 0.734, 9.181, 7.68], ["Ta", 0.734, 1.828, 7.649], ["Ta", -0.734, 10.791, 8.162], ["N", 0.734, 6.397, 8.367], ["Ta", -0.734, 7.98, 8.871], ["N", 0.734, 3.6, 9.067], ["N", 0.734, 0.82, 9.558], ["Ta", 2.202, 5.185, 9.563], ["N", -0.734, 9.8, 10.012], ["Ta", 2.202, 2.385, 10.215], ["Ta", 0.734, 11.297, 10.529], ["N", -0.734, 6.885, 10.797], ["N", 2.202, 4.206, 11.805], ["Ta", -0.734, 8.755, 11.819], ["N", 2.202, 1.288, 12.079], ["Ta", 0.734, 5.936, 12.083], ["Ta", -0.734, 11.612, 12.832], ["Ta", 0.734, 2.757, 12.899], ["N", -0.734, 6.935, 13.321], ["N", -0.734, 9.756, 13.894], ["Ta", 0.734, 8.121, 14.399], ["N", 0.734, 0.923, 14.592], ["N", 0.734, 3.698, 15.073], ["Ta", 0.734, 11.039, 15.119], ["Ta", 2.202, 2.152, 15.589], ["N", 0.734, 6.526, 15.864], ["Ta", 2.202, 4.948, 16.174], ["N", 0.734, 9.283, 16.388], ["Ta", -0.734, 7.719, 16.918], ["N", 2.202, 0.349, 17.0], ["Ta", -0.734, 10.547, 17.529], ["N", 2.202, 3.184, 17.553], ["Ta", 0.734, 1.574, 18.105], ["N", -0.734, 5.948, 18.217], ["Ta", 0.734, 4.384, 18.706], ["N", -0.734, 8.782, 18.864], ["Ta", 0.734, 7.184, 19.378], ["N", -0.734, 11.609, 19.469], ["Ta", 0.734, 10.011, 19.992], ["N", 0.734, 2.611, 20.073], ["Ta", 2.202, 1.018, 20.599], ["N", 0.734, 5.412, 20.704], ["Ta", 2.202, 3.831, 21.216], ["N", 0.734, 8.238, 21.333]], "upper_crystal": {"fills_the_heights_above_A": 21.586, "vectors_A": [[2.9365, 0.0, 0.0], [1.4683, 11.8159, 0.0], [0.0, 2.8171, 0.6209]], "atoms_A": [["Ta", 0.734, 4.377, 18.74], ["N", 0.734, 5.421, 20.706]]}}, "notes_on_the_results": {"doubts": ["Few or none of the search's random starts led straight to this form, so a lower one may well exist.", "In r²SCAN, PBEsol and LAK: a crystal has few channels. ", "In the transmission's longer slab r²SCAN leaves a force of 0.10 eV/Å on a relaxed atom."]}, "run_times": ["r²SCAN relaxation between two leads, in our DFT code (102 atoms): 26 s on one H100.", "r²SCAN transmission in our DFT code (218 atoms): 470 s on one H100.", "PBEsol transmission in our DFT code (218 atoms): 401 s on one H100.", "LAK transmission in our DFT code (218 atoms): 495 s on one H100.", "transmission in our DFT code, with no result as it ran out of memory, 2 runs: 39 to 42 s each on one H100.", "PBEsol+SOC transmission in our DFT code, in which at least one calculation stopped for want of memory, 2 runs: 3 to 4 s each on 32 vCPUs (Intel Xeon)."]}